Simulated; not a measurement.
{"formula": "YZrS", "space_group": "P4/nmm", "property": "Bader charges", "method": {"name": "r²SCAN, with Bader's analysis of the density", "program": "our DFT code", "known_error": "In our tests on over 100 crystals, our DFT code's and VASP's mean charges of an element differed by 0.01 e in the median, and by about 0.3 e at most, in perchlorates, where our DFT code's match a calculation with all the electrons."}, "notes": ["A Bader charge is not an oxidation state: in a salt it's usually smaller, and in an alloy it also counts how the atoms share the space.", "Our own script averages the atoms' charges, and gives any maximum of the density on a bond between two like atoms of a non-metal or metalloid to those atoms.", "Electrons between the atoms, as in an electride, count as an atom's unless the density has a maximum there."], "caution": "The crystal's structure or ground state is in some doubt; see the notes after the results.", "structure": {"origin_choice": 2, "cell": {"a": 3.896, "c": 8.971}, "sites": [["Y", "2c", 0.25, 0.25, 0.1794], ["Zr", "2c", 0.25, 0.25, 0.566], ["S", "2c", 0.25, 0.25, 0.8644]], "relaxed_in": "r²SCAN", "starting_structure": "a calculated one from the Alexandria database"}, "values": {"mean_charges_e": {"Y": 1.7, "Zr": -0.13, "S": -1.56}, "mean_basin_volumes_Å3": {"Y": 15.9, "Zr": 26.5, "S": 25.7}}, "ground_state": {"method": "r²SCAN", "program": "our DFT code", "energy_above_hull_meV_per_atom": 48, "magnetic_order": "antiferromagnetic"}, "notes_on_the_results": {"notes": ["The remaining notes are on the crystal's structure and ground state.", "DFT often gives a metal weak moments that the real one lacks, so this one's may not be real.", "In its magnetic order, a distortion strains the crystal by up to 0.3%, which is averaged out in the structure that is given."]}, "run_times": {"this_property": ["Our DFT code, r²SCAN single point with Bader charges, 2 runs (12 atoms, 384 k-points, spin-polarised): 53 to 76 s each on 16 vCPUs (AMD EPYC)."]}}